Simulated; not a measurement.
{"formula": "Ca3Ga2P4", "space_group": "C2/c", "property": "orbital make-up of the electronic states", "method": {"name": "r²SCAN, with Löwdin's projections of the states", "program": "our DFT code", "known_error": "In our tests on 61 crystals, our DFT code and VASP agreed within 0.05 eV on a centre and 1 point on a share nine times in ten, but another choice of orbitals often changes a share by 10 to 60% of itself, and typically moves a centre by 0.1 eV, or by 0.3 for an early metal's d and 0.7 for a metal's p."}, "notes": ["Our DFT code projects the states on free atoms' orbitals, made orthogonal by Löwdin's method, and our own script averages over energy, so counts and shares are approximate.", "A shell's centre is the mean energy of the middle 80% of its filled states, over all its element's atoms, and its marks are the means around their 10% and 90% points. Its count includes its share of the bonds, so a formally empty shell has one too.", "Energies are from the valence-band top, and states are counted down to −17 eV. A shell may have gaps between its marks, so its centre is a mean and needn't be a level. Weight in a distant band can pull a mark far out, and the centre too.", "The shares of the highest filled and the lowest empty state are means over any states that are degenerate with them. Those within 0.3 eV can differ, since a flatter band nearby can outweigh that state.", "The rest of the states lies in shells that aren't named, such as most elements' outer s, or in no orbital, as between the atoms. Most metals' empty p shells aren't projected on, so their neighbours' counts and shares take in part of that weight.", "The empty d shell of Ca is projected on for the shares, and not for the counts.", "The d shell of Ca is wide enough to take in part of the neighbours' states, so its weight in the filled states can be too high.", "The remaining notes are on the crystal's structure and ground state.", "The gap in r²SCAN is typically 20 to 30% too narrow, by our tests."], "values": {"filled_shells": {"Ga 4s": {"electrons_per_atom": 1.0, "centre_eV": -7.82, "lower_mark_eV": -11.8, "upper_mark_eV": -4.5}, "Ga 4p": {"electrons_per_atom": 2.0, "centre_eV": null, "lower_mark_eV": null, "upper_mark_eV": -2.0}, "P 3p": {"electrons_per_atom": 4.4, "centre_eV": -2.41, "lower_mark_eV": -5.1, "upper_mark_eV": -1.1}}, "shares_within_0.3_eV_of_the_valence_band_top_percent": {"P 3p": 91, "Ca 3d": 4, "Ga 4p": 2, "the rest": 3}, "shares_within_0.3_eV_of_the_conduction_band_bottom_percent": {"Ca 3d": 42, "Ga 4s": 19, "P 3p": 15, "Ga 4p": 9, "the rest": 14}, "shares_of_the_highest_filled_state_percent": {"P 3p": 96, "Ca 3d": 1, "Ga 4p": 1, "the rest": 2}, "shares_of_the_lowest_empty_state_percent": {"Ca 3d": 41, "Ga 4s": 20, "P 3p": 10, "Ga 4p": 7, "the rest": 21}}, "structure": {"cell": {"a": 12.619, "b": 9.853, "c": 6.451, "beta": 91.01}, "sites": [["Ca", "4e", 0, 0.1005, 0.25], ["Ca", "8f", 0.1215, 0.3728, 0.9758], ["Ga", "8f", 0.2026, 0.1214, 0.5917], ["P", "8f", 0.114, 0.328, 0.4786], ["P", "8f", 0.1538, 0.0879, 0.938]], "relaxed_in": "r²SCAN", "starting_structure": "a calculated one from the Materials Project"}, "ground_state": {"method": "r²SCAN", "program": "our DFT code", "energy_above_hull_meV_per_atom": 0, "magnetic_order": "none"}, "notes_on_the_results": {"notes": ["Part of Ga 4p lies far down, among the s bands, which pull its lower mark down to −10.5 eV, and can pull its centre too, which comes out at −5.42 eV, so neither is given as a value."]}, "run_times": {"this_property": ["Our DFT code, r²SCAN single point with density of states, 2 runs (18 atoms, 4×4×4 k-mesh, 441-point k-mesh for the density of states): 35 to 38 s each on 16 vCPUs (AMD EPYC).", "Of these, the runs added for the analysis of the shells used 10 vCPU-minutes.", "Of these, the runs added for the analysis of the band edges used 9.3 vCPU-minutes."]}}